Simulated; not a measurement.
{"formula": "C3H3N3O2", "space_group": "P2_1/c", "property": "band gap", "method": {"name": "HSE06, without phonons or spin–orbit coupling, but for the values that name the coupling", "program": "dft", "known_error": ""}, "notes": ["HSE06's band edges were sought on its k-mesh, at points where the ground state's bands lie at or near their edges, and where its own levels pointed to a narrower gap. So a place that symmetry doesn't fix is usually taken from those bands, and is only rough.", "Coordinates of k are in the reciprocal axes of the conventional cell."], "values": {"band_gap_eV": 3.38, "gap_type": "indirect, but nearly direct", "valence_top_at": "near k = (0.59, 0, −0.32)", "conduction_bottom_at": "zone-boundary point k = (0.5, 0, 0)", "least_direct_gap_eV": 3.39, "least_direct_gap_at": "near k = (0.58, 0, −0.28)", "band_gap_with_spin_orbit_eV": 3.38}, "structure": {"cell": {"a": 6.812, "b": 9.838, "c": 6.914, "beta": 116.66}, "sites": [["C", "4e", 0.0452, 0.0974, 0.3015], ["C", "4e", 0.2439, 0.6653, 0.4658], ["C", "4e", 0.253, 0.5252, 0.4773], ["H", "4e", 0.0186, 0.1165, 0.7636], ["H", "4e", 0.2005, 0.0923, 0.4444], ["H", "4e", 0.37, 0.0433, 0.0941], ["O", "4e", 0.3653, 0.6197, 0.0726], ["O", "4e", 0.4345, 0.2115, 0.7386], ["N", "4e", 0.0586, 0.7095, 0.293], ["N", "4e", 0.0679, 0.0155, 0.8049], ["N", "4e", 0.4004, 0.7423, 0.1077]], "relaxed_in": "r²SCAN+rVV10", "starting_structure": "a measured one from the Crystallography Open Database"}, "ground_state": {"method": "r²SCAN+rVV10", "program": "dft", "energy_above_hull_meV_per_atom": 448, "band_gap_eV": 2.56, "magnetic_order": "none"}, "notes_on_the_results": {"notes": ["At their nearest, the two edges' k-points lie 0.29 Å⁻¹ apart.", "Spin–orbit coupling doesn't change the gap in r²SCAN on this structure, and so is taken not to change HSE06's.", "The remaining notes are on the crystal's structure and ground state.", "Its volume ends 6% smaller than in the measured structure from which it began. The calculation leaves out thermal and zero-point expansion.", "Another structure of this formula, in space group P2_1/c too, made of separate C₃H₃O₂N₃ molecules whose atoms are bonded differently, lies 78 meV per atom below the crystal."]}, "run_times": {"this_property": ["HSE06 single point with band energies (44 atoms, 24 k-points, bands at 7 k-points): 28 s on 16 vCPUs (AMD EPYC).", "r²SCAN single point (44 atoms, 24 k-points): 15 s on 4 vCPUs (AMD EPYC).", "r²SCAN single point (44 atoms, 90 k-points): 13 s on 16 vCPUs (AMD EPYC).", "r²SCAN single point with band energies, 3 runs (44 atoms, 24 k-points): from 5 s (bands at 18 k-points) to 15 s (bands at 72 k-points) on 16 vCPUs (AMD EPYC), summing to 30 s.", "r²SCAN+SOC single point with band energies (44 atoms, 24 k-points, with a search for the band edges over many further k-points): 28 s on 16 vCPUs (AMD EPYC).", "Together these used 27 vCPU-minutes.", "Of these, the runs added for a study of the band edges with spin–orbit coupling (methods run: r²SCAN, r²SCAN+SOC) used 20 vCPU-minutes.", "A calculation may also rest on runs that weren't added for it."]}}